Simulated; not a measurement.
{"formula": "V12FeSn3", "space_group": "Pmmm", "property": "Bader charges", "method": {"name": "r²SCAN, with Bader's analysis of the density", "program": "our DFT code", "known_error": "In our tests on over 100 crystals, our DFT code's and VASP's mean charges of an element differed by 0.01 e in the median, and by about 0.3 e at most, in perchlorates, where our DFT code's match a calculation with all the electrons."}, "notes": ["Sites are numbered by element in the order of the structure's list, and are given only where an element's atoms differ by 0.05 e or more.", "A Bader charge is not an oxidation state: in a salt it's usually smaller, and in an alloy it also counts how the atoms share the space.", "Our own script averages the atoms' charges, and gives any maximum of the density on a bond between two like atoms of a non-metal or metalloid to those atoms.", "Electrons between the atoms, as in an electride, count as an atom's unless the density has a maximum there.", "The values leave out spin–orbit coupling.", "The remaining notes are on the crystal's structure and ground state.", "r²SCAN puts the magnetic metals Cr, Fe and Co too low in energy beside many of their compounds, so one that has been made can seem unstable, most of all where that element is among its competing phases.", "r²SCAN can give a metal moments that are too large, or that the real one lacks, and can choose the wrong order."], "caution": "The crystal's structure or ground state is in some doubt; see the notes after the results.", "structure": {"cell": {"a": 4.879, "b": 4.862, "c": 9.743}, "sites": [["V", "2m", 0, 0.2641, 0], ["V", "2n", 0, 0.2454, 0.5], ["V", "2s", 0.5, 0, 0.113], ["V", "2s", 0.5, 0, 0.3688], ["V", "4x", 0.2614, 0.5, 0.2377], ["Fe", "1f", 0.5, 0.5, 0], ["Sn", "1h", 0.5, 0.5, 0.5], ["Sn", "2q", 0, 0, 0.2485]], "relaxed_in": "r²SCAN", "starting_structure": "a guess, made by putting other elements into a known structure and scaling its cell"}, "values": {"mean_charges_e": {"V": 0.41, "Fe": -1.2, "Sn": -1.23}, "charges_of_unlike_sites_e": {"V1": 0.4, "V2": 0.42, "V3": 0.38, "V4": 0.43, "V5": 0.41, "Sn1": -1.19, "Sn2": -1.24}, "mean_basin_volumes_Å3": {"V": 12.5, "Fe": 16.5, "Sn": 21.6}}, "ground_state": {"method": "r²SCAN", "program": "our DFT code", "energy_above_hull_meV_per_atom": 61, "magnetic_order": "ferrimagnetic", "kind_of_order_is_decided_in_this_method": false}, "notes_on_the_results": {"notes": ["The remaining notes are on the crystal's structure and ground state.", "The magnetic order is undecided, since the lowest states are too close to rank with confidence."]}, "run_times": {"this_property": ["Our DFT code, r²SCAN single point with Bader charges (16 atoms, 392 k-points, spin-polarised): 3.1 min on 16 vCPUs (Intel Xeon)."]}}